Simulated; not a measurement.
{"material": "Pm-3m SrHg(100) on Pm-3m RuAl(100)", "family": "joints between two conductors", "design": {"substrate": "RuAl", "film": "SrHg", "fit": 1}, "method": "One abrupt interface between two stoichiometric slabs in vacuum, at 0 K, with the film strained to the substrate. Indices are on the axes of each space group's standard setting. Each crystal was relaxed beforehand in r²SCAN+rVV10 in VASP. The learned potential PET-MAD ranked its faces and endings, and with D3 chose the arrangement, and but for magnetic metals and some other magnets set the film's thinning and inner displacements and each slab's far face, which DFT holds as they are. r²SCAN+rVV10 in our DFT code (PAW, 480 eV, dipole correction) relaxed up to 6 Å on each side of the interface, and the same atoms of each slab alone, for up to three pairs of endings. The values are those of the pair with the highest work of separation less the cost of its two cuts, which is the potential's less what the bare slabs gain in DFT.", "check_against_measurements": {"summary": "The works were compared with published values for 30 pairs. The 6 pairs of solid elements, whose values rest on estimated surface energies, were 0.27 J/m² off (root mean square), but the 24 of a metal on a carbide, nitride or boride, mostly measured as liquid drops and then raised by 28% (the median by which the solid metals' calculated surface energies exceed their liquids' measured surface tensions), were 1.3 J/m² too high on average, and their differences hardly beat predicting none (1.15 against 1.26 J/m²). The work functions of 41 faces, nearly all of elements, were 0.31 eV off, and 0.11 eV too low on average. Works between other compounds, and the distance, are unchecked. About a fifth of the library was added after this comparison: most of its magnets, ordered alloys and semimetals, every crystal of over 24 atoms, and those with Pr, Nd or a noble gas.", "properties": {"work of separation": {"bar": "missed, with an error in a change of 1.18 J/m², against a bar of 0.45 and 1.44 for predicting no change", "least_change_taken_as_resolved": "1.45 J/m²"}, "contact potential": {"bar": "missed, with an error in a change of 0.41 eV, against a bar of 0.30 and 0.82 for predicting no change", "least_change_taken_as_resolved": "0.45 eV"}}}, "warnings": ["Nothing tests how far the two crystals would react in time, or whether this interface could be grown. Other faces, endings or oxygen contents can give very different values."], "substrate": {"formula": "RuAl", "space_group": "Pm-3m", "lattice_lengths_A": [2.979, 2.979, 2.979], "face": "(100)", "cells_in_the_ending": 1, "outer_planes_before_relaxing": "Ru, Al at 1.5 Å, Ru at 3.0 Å", "on_the_relaxed_bare_face": "each element's outermost atom lies at a depth of 0.0 Å for Ru and 1.4 Å for Al", "bare_work_function_eV": 4.41}, "film": {"formula": "SrHg", "space_group": "Pm-3m", "lattice_lengths_A": [3.949, 3.949, 3.949], "face": "(100)", "cells_in_the_ending": 1, "outer_planes_before_relaxing": "Hg, Sr at 2.0 Å", "on_the_relaxed_bare_face": "each element's outermost atom lies at a depth of 0.0 Å for Hg and 1.8 Å for Sr", "note": "The lattice lengths are the unstrained crystal's, and the bare levels the strained film's.", "bare_work_function_eV": 3.91}, "fit": "5 cells of SrHg(100) on 9 of RuAl(100), with [02-1] along [010], in 79.9 Å² and 102 atoms; the film is strained by +1.2% and +1.2% in the plane and −0.9% along its normal", "values": {"work_of_separation_J_per_m2": 2.87, "shortest_distance_across_A": 2.66, "contact_potential_eV": -0.5}, "standard_errors": {}, "definitions": {"work_of_separation_J_per_m2": "The energy to part the interface into two relaxed slabs, with the film still strained.", "shortest_distance_across_A": "The shortest distance between an atom of the substrate and one of the film.", "contact_potential_eV": "The film's work function less the substrate's, on the bare faces that join."}, "search": ["the learned potential PET-MAD, with D3's dispersion, relaxed 32 placings of 4 pairs of endings, and has a work of separation of 2.79 J/m² for this one", "RuAl ends, before relaxing and in one cell of its face, in Ru, Al at 1.5 Å, Ru at 3.0 Å", "SrHg ends, before relaxing and in one cell of its face, in Hg, Sr at 2.0 Å"], "other_endings": ["in the same DFT with SrHg ending in Sr, Hg at 2.0 Å, which ranks 0.50 J/m² behind: contact potential −1.40 eV and work of separation 2.37 J/m², with a bare work function of 3.01 eV for SrHg and Sr–Ru nearest across (its joined cell's furthest atom, of Ru, moved 0.63 Å)", "in the same DFT with RuAl ending in Al, Ru at 1.5 Å, Al at 3.0 Å, which ranks 1.47 J/m² behind: contact potential +0.71 eV and work of separation 1.48 J/m², with a bare work function of 3.20 eV for RuAl and Hg–Al nearest across (its joined cell's furthest atom, of Hg, moved 0.76 Å)"], "bonding": "shortest distance across 2.66 Å (Hg–Ru, the film's atom first); contacts within 1.17 times their covalent radii and 0.7 Å of both atoms' shortest: Hg–Ru 22.5 per nm² at 2.66–3.24 Å, Sr–Ru 5.0 per nm² at 3.43–3.44 Å", "structure": {"cell_A": [[8.936, 0.0, 0.0], [0.0, 8.936, 0.0], [0.0, 0.0, 34.56]], "symbols": "Al Ru Al Ru Al Ru Al Ru Al Ru Al Ru Al Ru Al Ru Al Ru Al Ru Al Ru Al Ru Al Ru Al Ru Al Ru Al Ru Al Ru Al Ru Al Ru Al Ru Al Ru Al Ru Al Ru Al Ru Al Ru Al Ru Al Ru Al Ru Al Ru Al Ru Al Ru Al Ru Al Ru Al Ru Al Ru Al Ru Sr Hg Sr Hg Sr Hg Sr Hg Sr Hg Sr Hg Sr Hg Sr Hg Sr Hg Sr Hg Sr Hg Sr Hg Sr Hg Sr Hg Sr Hg", "substrate_atoms": 72, "positions_from_the_learned_potential_A": [[1.49, 1.49, 6.63], [0.0, 8.93, 7.89], [1.49, 1.49, 9.45], [0.0, 8.94, 10.9], [1.49, 1.49, 12.37], [0.02, 8.91, 13.84], [1.49, 1.49, 15.37], [8.93, 8.82, 16.82], [1.49, 4.47, 6.63], [0.0, 2.98, 7.89], [1.49, 4.47, 9.45], [0.0, 2.98, 10.9], [1.47, 4.48, 12.37], [8.91, 2.96, 13.84], [1.37, 4.36, 15.26], [8.77, 2.98, 16.83], [1.49, 7.45, 6.63], [0.0, 5.96, 7.89], [1.49, 7.45, 9.45], [0.0, 5.96, 10.9], [1.51, 7.44, 12.37], [0.01, 5.99, 13.88], [1.59, 7.55, 15.27], [0.25, 6.17, 16.81], [4.47, 1.49, 6.63], [2.98, 8.93, 7.89], [4.47, 1.49, 9.45], [2.98, 8.94, 10.9], [4.48, 1.51, 12.37], [3.0, 0.02, 13.85], [4.38, 1.6, 15.26], [3.13, 0.01, 16.82], [4.47, 4.47, 6.63], [2.98, 2.98, 7.89], [4.47, 4.47, 9.45], [2.98, 2.98, 10.9], [4.48, 4.47, 12.38], [2.96, 3.0, 13.84], [4.56, 4.45, 15.34], [2.99, 3.13, 16.83], [4.47, 7.45, 6.63], [2.98, 5.96, 7.89], [4.47, 7.45, 9.45], [2.98, 5.96, 10.9], [4.46, 7.43, 12.38], [2.97, 5.93, 13.89], [4.45, 7.36, 15.35], [2.72, 5.7, 16.81], [7.45, 1.49, 6.63], [5.96, 8.93, 7.89], [7.45, 1.49, 9.45], [5.96, 8.94, 10.9], [7.44, 1.47, 12.36], [5.92, 8.93, 13.88], [7.53, 1.37, 15.26], [5.71, 0.25, 16.82], [7.45, 4.47, 6.63], [5.96, 2.98, 7.89], [7.45, 4.47, 9.45], [5.96, 2.98, 10.9], [7.45, 4.48, 12.37], [5.99, 2.97, 13.88], [7.47, 4.57, 15.34], [6.22, 2.75, 16.8], [7.45, 7.45, 6.63], [5.96, 5.96, 7.89], [7.45, 7.45, 9.45], [5.96, 5.96, 10.9], [7.44, 7.45, 12.38], [5.96, 5.96, 13.86], [7.36, 7.46, 15.36], [5.95, 5.93, 16.85], [7.72, 2.4, 27.93], [6.82, 8.65, 26.1], [7.72, 2.4, 24.09], [6.84, 8.75, 22.21], [7.64, 1.96, 19.8], [7.07, 7.86, 18.68], [0.57, 7.76, 27.93], [8.61, 5.08, 26.1], [0.57, 7.76, 24.09], [8.71, 5.04, 22.16], [1.02, 7.64, 19.77], [7.9, 4.87, 18.75], [4.14, 0.61, 27.93], [3.25, 6.87, 26.1], [4.15, 0.61, 24.09], [3.16, 6.9, 22.19], [4.27, 0.97, 19.83], [4.04, 7.04, 18.69], [5.93, 5.97, 27.93], [5.04, 3.29, 26.1], [5.93, 5.97, 24.09], [5.01, 3.19, 22.17], [5.94, 5.98, 20.83], [4.89, 3.99, 18.75], [2.36, 4.18, 27.93], [1.46, 1.51, 26.1], [2.36, 4.18, 24.09], [1.48, 1.5, 21.92], [2.0, 4.27, 19.82], [1.5, 1.5, 18.51]], "relaxed_positions_A": [[1.49, 1.49, 6.63], [0.0, 8.93, 7.89], [1.49, 1.49, 9.45], [0.0, 8.94, 10.9], [1.49, 1.49, 12.39], [0.02, 8.9, 13.85], [1.49, 1.49, 15.36], [8.99, 8.79, 16.82], [1.49, 4.47, 6.63], [0.0, 2.98, 7.89], [1.49, 4.47, 9.45], [0.0, 2.98, 10.9], [1.46, 4.48, 12.38], [8.9, 2.95, 13.85], [1.34, 4.4, 15.27], [8.79, 2.93, 16.82], [1.49, 7.45, 6.63], [0.0, 5.96, 7.89], [1.49, 7.45, 9.45], [0.0, 5.96, 10.9], [1.52, 7.44, 12.38], [0.0, 6.0, 13.88], [1.63, 7.51, 15.28], [0.22, 6.26, 16.82], [4.47, 1.49, 6.63], [2.98, 8.93, 7.89], [4.47, 1.49, 9.45], [2.98, 8.94, 10.9], [4.48, 1.51, 12.38], [3.01, 0.02, 13.86], [4.4, 1.63, 15.27], [3.13, 0.06, 16.81], [4.47, 4.47, 6.63], [2.98, 2.98, 7.89], [4.47, 4.47, 9.45], [2.98, 2.98, 10.9], [4.48, 4.46, 12.38], [2.96, 3.01, 13.85], [4.59, 4.45, 15.36], [2.93, 3.13, 16.82], [4.47, 7.45, 6.63], [2.98, 5.96, 7.89], [4.47, 7.45, 9.45], [2.98, 5.96, 10.9], [4.46, 7.43, 12.38], [2.98, 5.91, 13.88], [4.45, 7.33, 15.37], [2.75, 5.64, 16.82], [7.45, 1.49, 6.63], [5.96, 8.93, 7.89], [7.45, 1.49, 9.45], [5.96, 8.94, 10.9], [7.44, 1.46, 12.38], [5.91, 8.93, 13.88], [7.52, 1.34, 15.27], [5.65, 0.23, 16.82], [7.45, 4.47, 6.63], [5.96, 2.98, 7.89], [7.45, 4.47, 9.45], [5.96, 2.98, 10.9], [7.46, 4.48, 12.38], [6.0, 2.98, 13.88], [7.46, 4.58, 15.36], [6.27, 2.76, 16.82], [7.45, 7.45, 6.63], [5.96, 5.96, 7.89], [7.45, 7.45, 9.45], [5.96, 5.96, 10.9], [7.43, 7.46, 12.38], [5.96, 5.96, 13.85], [7.33, 7.46, 15.37], [5.96, 5.95, 16.87], [7.73, 2.39, 28.02], [6.84, 8.65, 26.18], [7.74, 2.39, 24.17], [6.89, 8.73, 22.25], [7.65, 2.01, 19.92], [7.08, 7.9, 18.68], [0.59, 7.75, 28.02], [8.63, 5.07, 26.18], [0.59, 7.75, 24.17], [8.72, 5.02, 22.24], [0.97, 7.65, 19.91], [7.92, 4.84, 18.7], [4.16, 0.6, 28.02], [3.26, 6.86, 26.18], [4.16, 0.6, 24.17], [3.19, 6.91, 22.25], [4.26, 0.95, 19.94], [4.01, 7.07, 18.68], [5.95, 5.96, 28.02], [5.05, 3.28, 26.18], [5.95, 5.96, 24.17], [5.0, 3.2, 22.24], [5.95, 5.97, 20.82], [4.85, 3.99, 18.71], [2.37, 4.17, 28.02], [1.48, 1.5, 26.18], [2.37, 4.18, 24.17], [1.48, 1.49, 22.0], [2.03, 4.26, 19.94], [1.49, 1.49, 18.53]], "largest_force_eV_per_A": 0.017}, "run_times": ["structure search with the learned potential PET-MAD and D3 (102 atoms): 179 s on 16 vCPUs (AMD EPYC).", "r²SCAN+rVV10 relaxation of a slab in our DFT code, 3 runs (30 to 102 atoms): 110 to 500 s each on 16 vCPUs (Intel Xeon).", "r²SCAN+rVV10 single point of a slab in our DFT code, 3 runs (30 to 102 atoms): 153 to 1,317 s each on 16 vCPUs (Intel Xeon).", "r²SCAN+rVV10 relaxation of a slab in our DFT code, 4 runs (72 to 102 atoms): 42 to 408 s each on 16 vCPUs (AMD EPYC, Intel Xeon).", "r²SCAN+rVV10 single point of a slab in our DFT code, 4 runs (72 to 102 atoms): 116 to 295 s each on 16 vCPUs (Intel Xeon)."]}